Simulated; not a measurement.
{"series": "XPS lines: F on the dangling bonds in a stack of HfO₂/nitrided SiO₂ on Si(001)", "what_changes": "the site. The atom with the hole differs too, as each member says", "about": "These values are gathered from the members' own records, and the series may have further members that aren't given here. A pair of members is compared in the methods that have both. The methods disagree on it if two put it in opposite orders, each by more than any stated margin, and it's otherwise too close to tell if one is within that margin. Signs are counted likewise. A percentage is null where the mean size is within the margin. Agreement between methods doesn't show that they're right.", "quantities": [{"quantity": "the added atom's F 1s binding energy from the valence edge of Si, in eV, with the defect in charge 0", "methods_and_checks": ["XPS binding energies by ΔSCF in VASP 6.6.1, with plane waves to 420 eV and PAW potentials, in the screened hybrid HSE06, the meta-GGA r²SCAN and the GGA PBEsol, each self-consistent. A binding energy is the total energy with one core electron taken from one atom, less the ground state's, with the atoms held. The valence electrons relax about the hole. The hole is spherical and has no spin, and the other core electrons are frozen, so there are no multiplets, spin–orbit splittings, satellites or widths. The structures were relaxed beforehand in our DFT code's HSE06. The runs have the one k-point (¼, ¼, ¼). The electron leaves the cell, and the hole's periodic images are removed by this study's own solution of Komsa and Pasquarello's model, with the layers' calculated optical permittivities. That leaves a lone hole at its nearest interface, with the thick layer on each side going on for ever, and with any layer of under 8.5 Å between them as it is. No layer has free carriers. The defect has the lowest form that a search found near its site, from starts that were built by rule or proposed by learned potentials. It's named as it was built, and its bonds show what it became. Only a few of the added and near atoms have a hole. Most near ones were picked for a bond to an added atom or for the largest change of their potential in our DFT code, so they aren't typical. Each charge has the spin that a search for lower electronic states found in our DFT code, and keeps it with the hole. Of the charges that stayed at the defect, those given are up to three that HSE06 has lowest as the Fermi level crosses the gap of Si, with the one at its top, and the neutral one of a bare O vacancy. None under −4 was tried, and those over +4 only for some impurities and added protons. The defect's own images are removed by that model too, with static permittivities, and its cell is lined up with the clean stack at the far atoms. Each binding energy is calculated as a difference from the same line in a gas, and put on an absolute scale by the measured F 1s at 694.23 eV in HF (as given in Huang, J. Chem. Theory Comput., 20, 7990, 2024). A shift uses no measured value. The valence edge of Si is its bulk's, at the layer's middle in the clean stack, in each functional's own bands, and a crystal's includes spin–orbit coupling. Its distance from this cell's last filled level is our DFT code's, with r²SCAN's for PBEsol. A measurement from the Fermi level is higher by that level's height over the edge. Against measurements, this study's HSE06 values (r²SCAN's at metals) were off on average by 0.32 eV (28.4%) in 55 shifts of atoms at interfaces or defects (with the right sign in 50 of the 51 of 0.3 eV or more), 0.33 eV (12.1%) in 16 shifts between layers (with the right sign in 16 of the 16 of 0.3 eV or more) and 0.42 eV (42% of a typical shift of 1 eV) in 38 lines counted from another element's or from a metal's Fermi level. Our marks are 25% with nine right signs in ten for each of the first two groups, and 0.5 eV for the third. By those, the first misses. Without GeO₂'s values, whose miss led us to change Ge's PAW file, the first group was 0.29 eV (26.6%) off, and the first misses. 49 more measured values have no calculated one. A measured peak's assignment to a bonding is itself often inferred, and some were measured on another shell, as Ga's and Ge's 3d. As a test of the frozen core, HSE06's shifts between gas molecules were set against all-electron ΔSCF in PySCF: F 1s was, on average over 9 shifts, 0.05 eV (3%) off, mostly too large. Each value is one atom's, in one small model, and atoms of one bonding differ by a few tenths of an eV in a glass. The core is frozen but for the hole."], "members": [{"member": "a dangling bond on Si, backed by two Si and one O, with F (built at H101), 0.2 Å into the amorphous SiO₂ from interface 1: F292, added, with bonds to one Si", "HSE06": 685.13, "r²SCAN": 685.49, "PBEsol": 685.57}, {"member": "a dangling bond on Si, backed by two Si and one O, with F (built at H116), 0.2 Å into the amorphous SiO₂ from interface 4: F292, added, with bonds to one Si", "HSE06": 685.35, "r²SCAN": 685.69, "PBEsol": 685.76}], "agreement": {"margin": 0.1, "all methods": {"on_each_member's_sign": {"agree": 2, "disagree": 0}, "on_each_pair's_order": {"agree": 1, "disagree": 0}}, "r²SCAN against HSE06": {"on_each_member's_sign": {"agree": 2, "disagree": 0}, "on_each_pair's_order": {"agree": 1, "disagree": 0}, "mean_difference": 0.35, "mean_absolute_difference_as_percent_of_the_mean_size": 0.1, "mean_absolute_difference_in_changes_between_members_as_percent_of_their_mean_size": 9.1}, "PBEsol against HSE06": {"on_each_member's_sign": {"agree": 2, "disagree": 0}, "on_each_pair's_order": {"agree": 1, "disagree": 0}, "mean_difference": 0.425, "mean_absolute_difference_as_percent_of_the_mean_size": 0.1, "mean_absolute_difference_in_changes_between_members_as_percent_of_their_mean_size": 13.6}}}, {"quantity": "the change that the defect makes in an atom's O 1s binding energy, in eV, with the defect in charge 0", "methods_and_checks": ["XPS binding energies by ΔSCF in VASP 6.6.1, with plane waves to 420 eV and PAW potentials, in the screened hybrid HSE06, the meta-GGA r²SCAN and the GGA PBEsol, each self-consistent. A binding energy is the total energy with one core electron taken from one atom, less the ground state's, with the atoms held. The valence electrons relax about the hole. The hole is spherical and has no spin, and the other core electrons are frozen, so there are no multiplets, spin–orbit splittings, satellites or widths. The structures were relaxed beforehand in our DFT code's HSE06. The runs have the one k-point (¼, ¼, ¼). The electron leaves the cell, and the hole's periodic images are removed by this study's own solution of Komsa and Pasquarello's model, with the layers' calculated optical permittivities. That leaves a lone hole at its nearest interface, with the thick layer on each side going on for ever, and with any layer of under 8.5 Å between them as it is. No layer has free carriers. The defect has the lowest form that a search found near its site, from starts that were built by rule or proposed by learned potentials. It's named as it was built, and its bonds show what it became. Only a few of the added and near atoms have a hole. Most near ones were picked for a bond to an added atom or for the largest change of their potential in our DFT code, so they aren't typical. Each charge has the spin that a search for lower electronic states found in our DFT code, and keeps it with the hole. Of the charges that stayed at the defect, those given are up to three that HSE06 has lowest as the Fermi level crosses the gap of Si, with the one at its top, and the neutral one of a bare O vacancy. None under −4 was tried, and those over +4 only for some impurities and added protons. The defect's own images are removed by that model too, with static permittivities, and its cell is lined up with the clean stack at the far atoms. Each binding energy is calculated as a difference from the same line in a gas, and put on an absolute scale by the measured O 1s at 539.9 eV in H₂O (as given in Huang, J. Chem. Theory Comput., 20, 7990, 2024). A shift uses no measured value. The valence edge of Si is its bulk's, at the layer's middle in the clean stack, in each functional's own bands, and a crystal's includes spin–orbit coupling. Its distance from this cell's last filled level is our DFT code's, with r²SCAN's for PBEsol. A measurement from the Fermi level is higher by that level's height over the edge. Against measurements, this study's HSE06 values (r²SCAN's at metals) were off on average by 0.32 eV (28.4%) in 55 shifts of atoms at interfaces or defects (with the right sign in 50 of the 51 of 0.3 eV or more), 0.33 eV (12.1%) in 16 shifts between layers (with the right sign in 16 of the 16 of 0.3 eV or more) and 0.42 eV (42% of a typical shift of 1 eV) in 38 lines counted from another element's or from a metal's Fermi level. Our marks are 25% with nine right signs in ten for each of the first two groups, and 0.5 eV for the third. By those, the first misses. Without GeO₂'s values, whose miss led us to change Ge's PAW file, the first group was 0.29 eV (26.6%) off, and the first misses. 49 more measured values have no calculated one. A measured peak's assignment to a bonding is itself often inferred, and some were measured on another shell, as Ga's and Ge's 3d. Of the shifts in the first two groups, O's 12 were 0.50 eV (32.1%) off. As a test of the frozen core, HSE06's shifts between gas molecules were set against all-electron ΔSCF in PySCF: O 1s was, on average over 15 shifts, 0.02 eV (1%) off. Each value is one atom's, in one small model, and atoms of one bonding differ by a few tenths of an eV in a glass. The core is frozen but for the hole."], "members": [{"member": "a dangling bond on Si, backed by two Si and one O, with F (built at H101), 0.2 Å into the amorphous SiO₂ from interface 1: O97, 2.0 Å from the defect's centre, with bonds to two Si", "HSE06": 0.18, "r²SCAN": 0.18, "PBEsol": 0.16}, {"member": "a dangling bond on Si, backed by two Si and one O, with F (built at H116), 0.2 Å into the amorphous SiO₂ from interface 4: O109, 2.0 Å from the defect's centre, with bonds to two Si", "HSE06": 0.16, "r²SCAN": 0.16, "PBEsol": 0.15}], "agreement": {"margin": 0.1, "all methods": {"on_each_member's_sign": {"agree": 2, "disagree": 0}, "on_each_pair's_order": {"agree": 0, "disagree": 0, "too_close_to_tell": 1}}, "r²SCAN against HSE06": {"on_each_member's_sign": {"agree": 2, "disagree": 0}, "on_each_pair's_order": {"agree": 0, "disagree": 0, "too_close_to_tell": 1}, "mean_difference": 0.0, "mean_absolute_difference_as_percent_of_the_mean_size": 0.0, "mean_absolute_difference_in_changes_between_members_as_percent_of_their_mean_size": null}, "PBEsol against HSE06": {"on_each_member's_sign": {"agree": 2, "disagree": 0}, "on_each_pair's_order": {"agree": 0, "disagree": 0, "too_close_to_tell": 1}, "mean_difference": -0.015, "mean_absolute_difference_as_percent_of_the_mean_size": 8.8, "mean_absolute_difference_in_changes_between_members_as_percent_of_their_mean_size": null}}}, {"quantity": "the change that the defect makes in an atom's Si 2p binding energy, in eV, with the defect in charge 0", "methods_and_checks": ["XPS binding energies by ΔSCF in VASP 6.6.1, with plane waves to 420 eV and PAW potentials, in the screened hybrid HSE06, the meta-GGA r²SCAN and the GGA PBEsol, each self-consistent. A binding energy is the total energy with one core electron taken from one atom, less the ground state's, with the atoms held. The valence electrons relax about the hole. The hole is spherical and has no spin, and the other core electrons are frozen, so there are no multiplets, spin–orbit splittings, satellites or widths. The structures were relaxed beforehand in our DFT code's HSE06. The runs have the one k-point (¼, ¼, ¼). The electron leaves the cell, and the hole's periodic images are removed by this study's own solution of Komsa and Pasquarello's model, with the layers' calculated optical permittivities. That leaves a lone hole at its nearest interface, with the thick layer on each side going on for ever, and with any layer of under 8.5 Å between them as it is. No layer has free carriers. The defect has the lowest form that a search found near its site, from starts that were built by rule or proposed by learned potentials. It's named as it was built, and its bonds show what it became. Only a few of the added and near atoms have a hole. Most near ones were picked for a bond to an added atom or for the largest change of their potential in our DFT code, so they aren't typical. Each charge has the spin that a search for lower electronic states found in our DFT code, and keeps it with the hole. Of the charges that stayed at the defect, those given are up to three that HSE06 has lowest as the Fermi level crosses the gap of Si, with the one at its top, and the neutral one of a bare O vacancy. None under −4 was tried, and those over +4 only for some impurities and added protons. The defect's own images are removed by that model too, with static permittivities, and its cell is lined up with the clean stack at the far atoms. Each binding energy is calculated as a difference from the same line in a gas, and put on an absolute scale by the measured Si 2p at 107.3 eV in SiH₄ (as given in Ozaki, arXiv:1607.05544, 2016). A shift uses no measured value. The valence edge of Si is its bulk's, at the layer's middle in the clean stack, in each functional's own bands, and a crystal's includes spin–orbit coupling. Its distance from this cell's last filled level is our DFT code's, with r²SCAN's for PBEsol. A measurement from the Fermi level is higher by that level's height over the edge. Against measurements, this study's HSE06 values (r²SCAN's at metals) were off on average by 0.32 eV (28.4%) in 55 shifts of atoms at interfaces or defects (with the right sign in 50 of the 51 of 0.3 eV or more), 0.33 eV (12.1%) in 16 shifts between layers (with the right sign in 16 of the 16 of 0.3 eV or more) and 0.42 eV (42% of a typical shift of 1 eV) in 38 lines counted from another element's or from a metal's Fermi level. Our marks are 25% with nine right signs in ten for each of the first two groups, and 0.5 eV for the third. By those, the first misses. Without GeO₂'s values, whose miss led us to change Ge's PAW file, the first group was 0.29 eV (26.6%) off, and the first misses. 49 more measured values have no calculated one. A measured peak's assignment to a bonding is itself often inferred, and some were measured on another shell, as Ga's and Ge's 3d. Of the shifts in the first two groups, Si's 36 were 0.20 eV (10.8%) off. As a test of the frozen core, HSE06's shifts between gas molecules were set against all-electron ΔSCF in PySCF: Si 2p was, on average over 5 shifts, 0.26 eV (12%) too large. Each value is one atom's, in one small model, and atoms of one bonding differ by a few tenths of an eV in a glass. The core is frozen but for the hole."], "members": [{"member": "a dangling bond on Si, backed by two Si and one O, with F (built at H101), 0.2 Å into the amorphous SiO₂ from interface 1: Si90, bonded to the added F, with bonds to two Si, one F and one O", "HSE06": 0.87, "r²SCAN": 0.86, "PBEsol": 0.79}, {"member": "a dangling bond on Si, backed by two Si and one O, with F (built at H116), 0.2 Å into the amorphous SiO₂ from interface 4: Si6, bonded to the added F, with bonds to two Si, one F and one O", "HSE06": 0.86, "r²SCAN": 0.84, "PBEsol": 0.77}], "agreement": {"margin": 0.1, "all methods": {"on_each_member's_sign": {"agree": 2, "disagree": 0}, "on_each_pair's_order": {"agree": 0, "disagree": 0, "too_close_to_tell": 1}}, "r²SCAN against HSE06": {"on_each_member's_sign": {"agree": 2, "disagree": 0}, "on_each_pair's_order": {"agree": 0, "disagree": 0, "too_close_to_tell": 1}, "mean_difference": -0.015, "mean_absolute_difference_as_percent_of_the_mean_size": 1.7, "mean_absolute_difference_in_changes_between_members_as_percent_of_their_mean_size": null}, "PBEsol against HSE06": {"on_each_member's_sign": {"agree": 2, "disagree": 0}, "on_each_pair's_order": {"agree": 0, "disagree": 0, "too_close_to_tell": 1}, "mean_difference": -0.085, "mean_absolute_difference_as_percent_of_the_mean_size": 9.8, "mean_absolute_difference_in_changes_between_members_as_percent_of_their_mean_size": null}}}]}